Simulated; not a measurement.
{"formula": "NaAgHg2Cl6", "space_group": "C2/c", "property": "relaxed structure and formation energy", "method": {"name": "r²SCAN+rVV10", "program": "dft"}, "notes": ["The values with spin–orbit coupling rest on a further run, with no atom moved. All the others leave it out.", "The hull is built from a list of measured and predicted phases of these elements, in the same method. Most of those were relaxed by a learned potential and then loosely by DFT, which in a few left the potential's cell as it was.", "In our tests the cohesive energies of 22 transition metals missed by 0.4 eV per atom on average, and a compound carries its elements' errors in proportion.", "A label such as Cl1 counts that element's sites, in the structure's order.", "The formation energy is relative to bcc Na, fcc Ag, solid Hg and Cl₂ molecules.", "Our list of phases has no other structure of this formula, so none was compared.", "r²SCAN+rVV10 puts Cu's and Ag's filled d levels too high, so such a compound's gap is typically 1 to 2 eV too narrow, and can close."], "structure": {"cell": {"a": 13.58, "b": 11.06, "c": 6.906, "beta": 94.46}, "sites": [["Na", "4e", 0, 0.2033, 0.25], ["Ag", "4e", 0, 0.5929, 0.25], ["Hg", "8f", 0.2279, 0.115, 0.7481], ["Cl", "8f", 0.1042, 0.4076, 0.1032], ["Cl", "8f", 0.1234, 0.2652, 0.5759], ["Cl", "8f", 0.1517, 0.0822, 0.096]], "relaxed_in": "r²SCAN+rVV10", "before_relaxation": {"source": "a calculated one from the Alexandria database", "space_group": "C2/c", "cell": {"a": 13.381, "b": 11.941, "c": 7.183, "beta": 97.81}, "sites": [["Na", "4e", 0, 0.2263, 0.25], ["Ag", "4e", 0, 0.5897, 0.25], ["Hg", "8f", 0.2057, 0.1036, 0.7721], ["Cl", "8f", 0.1091, 0.4155, 0.1196], ["Cl", "8f", 0.1197, 0.2631, 0.5996], ["Cl", "8f", 0.1346, 0.0783, 0.0986]]}}, "values": {"formation_energy_eV_per_atom": -1.03, "energy_above_hull_meV_per_atom": 40, "cohesive_energy_eV_per_atom": 2.4, "band_gap_eV": 1.65, "gap_is_direct": false, "least_direct_gap_eV": 1.76, "density_g_per_cm3": 4.78, "volume_Å3_per_atom": 25.85, "magnetic_order": "none", "formation_energy_with_spin_orbit_eV_per_atom": -1.026, "band_gap_with_spin_orbit_eV": 1.64, "least_direct_gap_with_spin_orbit_eV": 1.75, "dimensions_of_bonding": 3, "is_polar": false, "nearest_neighbours_Å": {"Hg–Cl": 2.43, "Ag–Cl": 2.65, "Na–Cl": 2.74}, "neighbours": {"Na": "6 Cl (2 at 2.74, 2 at 2.79 and 2 at 2.89 Å) [NaCl₆ octahedron, angles 77 to 121°]", "Ag": "6 Cl (2 at 2.65, 2 at 2.72 and 2 at 2.73 Å) [AgCl₆ octahedron, angles 83 to 107°]", "Hg": "4 Cl at 2.43 to 2.71 Å [HgCl₄, with angles of 91 to 140°]", "Cl1": "1 Hg at 2.44 Å, 2 Ag at 2.72 and 2.73 Å and 1 Na at 2.89 Å", "Cl2": "1 Hg at 2.43 Å, 1 Ag at 2.65 Å and 1 Na at 2.79 Å", "Cl3": "2 Hg at 2.60 and 2.71 Å and 1 Na at 2.74 Å"}, "lowest_mixture_of_other_formulas": [{"formula": "HgCl2", "space_group": "Pnma", "share_of_atoms": 0.6, "formation_energy_eV_per_atom": -0.845, "structure_is_from": "the Materials Project"}, {"formula": "AgCl", "space_group": "Fm-3m", "share_of_atoms": 0.2, "formation_energy_eV_per_atom": -0.673, "structure_is_from": "the Materials Project"}, {"formula": "NaCl", "space_group": "Fm-3m", "share_of_atoms": 0.2, "formation_energy_eV_per_atom": -2.147, "structure_is_from": "the Materials Project"}], "energy_above_that_mixture_meV_per_atom": 40}, "notes_on_the_results": {"notes": ["DFT reaches this structure both by itself and after a learned potential has taken the relaxation's first steps. No distortion of lower symmetry was looked for, except any that an order of spins or orbitals brings, so the crystal may be unstable against one.", "Through its 6 Cl, Na shares edges with 3 Ag, and corners with 8 Hg. Through its 6 Cl, Ag shares edges with 3 Na and 2 Ag, and corners with 6 Hg. Through its 4 Cl, Hg shares corners with 4 Na, 3 Ag and 2 Hg (Hg–Cl–Hg 108°).", "No moments survive from a start with parallel spins.", "The band gap is indirect, from the zone-boundary point k = (1, 0, 0) to Γ. The least direct gap lies at Γ. Here k is in the reciprocal axes of the conventional cell."], "on_the_method": {"known_error": "On compounds with a large volume per atom in our tests, it missed measured formation enthalpies by 0.06 eV per atom and volumes by 1.7% on average. Its competing phases and elements may have used any of our builds. Put on one zero, their energies agreed within 0.13 meV per atom in nine of ten, but about one magnetic run in fifty ended in another state."}}, "run_times": {"relaxation_and_ground_state": ["The learned potential PET-MAD, first guess at the structure, which DFT may not use (20 atoms): 12 s on 4 vCPUs (AMD EPYC).", "r²SCAN+rVV10 single point, 3 runs (20 atoms): from 11 s to 12 s (both of those: 24 k-points, spin-polarised) on 16 vCPUs (Intel Xeon), summing to 34 s.", "r²SCAN+rVV10 single point (20 atoms, 12 k-points): 18 s on 4 vCPUs (Intel Xeon).", "r²SCAN+rVV10 relaxation, 3 runs (20 atoms): from 10 s (12 k-points, 2 steps) to 16 s (24 k-points, 9 steps) on 16 vCPUs (Intel Xeon), summing to 41 s.", "r²SCAN+rVV10 single point with band energies, 2 runs (20 atoms, 24 k-points): 18 s (bands at 65 k-points) and 25 s (bands at 10 k-points) on 16 vCPUs (Intel Xeon).", "r²SCAN+rVV10+SOC single point with band energies (20 atoms, 12 k-points, bands at 12 k-points): 33 s on 16 vCPUs (Intel Xeon).", "Together these used 42 vCPU-minutes."]}}